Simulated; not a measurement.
{"formula": "Y4MgSe7", "space_group": "Cm", "property": "piezoelectric response", "method": {"name": "r²SCAN+rVV10, from the Berry phases and stresses of strained cells, the Born charges and the vibrations at Γ, at 0 K, with the response to a field in r²SCAN", "program": "dft", "known_error": "In our tests of r²SCAN on three crystals like wurtzite, d₃₃ was 2 to 20% from the measured one, and a soft crystal's coefficients, or those whose electrons' and atoms' parts largely cancel, can be much further off."}, "notes": ["The coefficients are the independent ones of one domain, in Voigt's notation, with x along a and y in the plane of a and b. e is for a held strain, and d for a free crystal. Both change sign in the inverted crystal."], "caution": "Some of these results are doubtful; see the notes after them.", "values": {"largest_longitudinal_e_C_per_m2": null, "largest_longitudinal_d_pC_per_N": null, "largest_shear_d_pC_per_N": null, "size_of_hydrostatic_d_pC_per_N": null, "largest_longitudinal_g_mV_m_per_N": null, "largest_thickness_coupling_k2_percent": null, "largest_shear_thickness_coupling_k2_percent": null, "largest_clamped_film_e31f_C_per_m2": null, "largest_harvesting_figure_GPa": null, "e_C_per_m2": null, "d_pC_per_N": null}, "structure": {"cell": {"a": 13.087, "b": 3.947, "c": 11.987, "beta": 105.2}, "sites": [["Y", "2a", 0, 0, 0], ["Y", "2a", 0.1191, 0, 0.4373], ["Y", "2a", 0.3066, 0, 0.2003], ["Y", "2a", 0.693, 0, 0.7956], ["Mg", "2a", 0.8896, 0, 0.583], ["Se", "2a", 0.0361, 0, 0.7827], ["Se", "2a", 0.2728, 0, 0.6521], ["Se", "2a", 0.3386, 0, 0.9531], ["Se", "2a", 0.507, 0, 0.5177], ["Se", "2a", 0.6611, 0, 0.056], ["Se", "2a", 0.7492, 0, 0.3647], ["Se", "2a", 0.9657, 0, 0.2215]], "relaxed_in": "r²SCAN+rVV10", "starting_structure": "a calculated one from the Alexandria database"}, "ground_state": {"method": "r²SCAN+rVV10", "program": "dft", "energy_above_hull_meV_per_atom": 15, "magnetic_order": "none"}, "notes_on_the_results": {"notes": ["The numbers that follow are only as calculated, and are too unsure to count as results. A small error in the forces would change the coefficients e by more than a quarter, mostly through the vibration at 18 cm⁻¹. That vibration's kinetic energy is 70% Se and 29% Y.", "Piezoelectric stress coefficients, with x along a and y in the plane of a and b: e₁₁ = −0.37, e₁₂ = −0.49, e₁₃ = 0.14, e₁₅ = 0.60, e₂₄ = 0.00, e₂₆ = −0.03, e₃₁ = −0.69, e₃₂ = −1.07, e₃₃ = 0.05 and e₃₅ = 1.51 C/m².", "Elastic constants, with the atoms free and no field: C₁₁ = 107, C₁₂ = 38.8, C₁₃ = 48.9, C₂₂ = 136, C₂₃ = 40.6, C₃₃ = 111, C₄₄ = 26.2, C₅₅ = 24.8, C₆₆ = 43.9, C₁₅ = −2.6, C₂₅ = 2.6, C₃₅ = −4.5 and C₄₆ = 0.1 GPa.", "The longitudinal e is largest in size along (x, y, z) = (0.57, 0.00, 0.82), at +1.31 C/m². Of that, +0.02 comes from the electrons with the atoms held, and +1.29 from the atoms' shifts, to which the vibration at 18 cm⁻¹ (70% Se and 29% Y, by kinetic energy) gives +1.17.", "The coupling k² of a plate's longitudinal thickness vibration is too unsure to count as a result, since a strain or a vibration is so soft that a small error in its stiffness would change it by more than a quarter. A shear thickness vibration's k² is too unsure to count as a result, since a small error in the forces would change it by more than a quarter.", "A clamped film's transverse coefficient e₃₁,f is too unsure to count as a result, since a small error in the forces would change it by more than a quarter.", "The strain coefficients d are too unsure to count one by one, since together they would change by more than a quarter with C₁₁, C₂₂, … C₆₆ each 1 GPa stiffer and the vibrations stiffer by their likely error. Most of that change comes from the vibrations, the lowest of which is at 18 cm⁻¹. So stiffened, the largest longitudinal d would be 19.7 pC/N and the largest shear coefficient would be 34.7 pC/N. A plate's largest voltage coefficient g is less sensitive, and is 57.5 mV m/N in size, with the field along (x, y, z) = (−0.69, 0.00, 0.72). The hydrostatic coefficient is too unsure to count as a result, since a small error in the forces would change it by more than a quarter.", "Those oversensitive figures came out as follows: the longitudinal k² 3.2%, the shear k² 15.1%, e₃₁,f 2.70 C/m², e₃₁,f²/ε 11.5 GPa, the largest longitudinal d 36.2 pC/N, the largest shear coefficient 63.2 pC/N and the hydrostatic coefficient 7.1 pC/N.", "The lowest vibration at Γ, at 18 cm⁻¹, is too near zero to tell whether the crystal would distort.", "The remaining notes are on the crystal's structure and ground state.", "At its size, the gap in r²SCAN+rVV10 is typically 20 to 40% too narrow, by our tests, and can be under half the real one."]}, "run_times": {"this_property": ["r²SCAN+rVV10 finite-difference Γ-point phonons with their ground state, 2 runs (12 atoms): 4.5 min (80 k-points) and 22 min (400 k-points) on 16 vCPUs.", "r²SCAN DFPT permittivity and Born charges with their ground state (12 atoms, 80 k-points, further k-points of its own for the field's response): 57 s on 16 vCPUs (Intel Xeon).", "r²SCAN+rVV10 single point with Berry-phase polarisation, 9 runs (12 atoms, 243 k-points): 19 to 41 s each on 16 vCPUs (Intel Xeon), summing to 4.5 min.", "Together these used 8.4 vCPU-hours."]}}